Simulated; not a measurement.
{"formula": "La2GaSb4", "space_group": "P-4m2", "property": "orbital make-up of the electronic states", "method": {"name": "r²SCAN+rVV10, with Löwdin's projections of the states", "program": "our DFT code", "known_error": "In our tests on 61 crystals, our DFT code and VASP agreed within 0.05 eV on a centre and 1 point on a share nine times in ten, but another choice of orbitals often changes a share by 10 to 60% of itself, and typically moves a centre by 0.1 eV, or by 0.3 for an early metal's d and 0.7 for a metal's p."}, "notes": ["Our DFT code projects the states on free atoms' orbitals, made orthogonal by Löwdin's method, and our own script averages over energy, so counts and shares are approximate.", "A shell's centre is the mean energy of the middle 80% of its filled states, over all its element's atoms, and its marks are the means around their 10% and 90% points. Its count includes its share of the bonds, so a formally empty shell has one too.", "Energies are from the Fermi level, and states are counted down to −12 eV, or −17 for La 5d, Ga 4s, Ga 4p, Sb 5s and Sb 5p. A shell may have gaps between its marks, so its centre is a mean and needn't be a level. Weight in a distant band can pull a mark far out, and the centre too.", "Densities of states are of both spins, and are converged to about 5%, except beside narrow peaks and in dips. Those at the Fermi level are averaged over about 0.1 eV, so beside a steep edge they take in its tail.", "The rest of the states lies in shells that aren't named, such as most elements' outer s, or in no orbital, as between the atoms. Most metals' empty p shells aren't projected on, so their neighbours' counts and shares take in part of that weight.", "The d shell of La is wide enough to take in part of the neighbours' states, so its weight in the filled states and at the Fermi level can be too high.", "The f shell of La is empty in the free atom, so its count is mixed in from other states, and its weight in the filled states and at the Fermi level depends much on the projection.", "These states are calculated without spin–orbit coupling, which would split Sb 5p."], "values": {"filled_shells": {"La 5d": {"electrons_per_atom": 2.2, "centre_eV": -2.96, "lower_mark_eV": null, "upper_mark_eV": -1.0}, "La 4f": {"electrons_per_atom": 0.2, "centre_eV": -1.81, "lower_mark_eV": -5.1, "upper_mark_eV": -0.3}, "Ga 4s": {"electrons_per_atom": 1.1, "centre_eV": -7.75, "lower_mark_eV": -10.9, "upper_mark_eV": -4.6}, "Ga 4p": {"electrons_per_atom": 2.0, "centre_eV": null, "lower_mark_eV": null, "upper_mark_eV": -1.9}, "Sb 5s": {"electrons_per_atom": 1.5, "centre_eV": -9.49, "lower_mark_eV": -11.0, "upper_mark_eV": -5.4}, "Sb 5p": {"electrons_per_atom": 3.4, "centre_eV": -2.82, "lower_mark_eV": -5.8, "upper_mark_eV": -1.2}}, "states_at_the_fermi_level_per_eV_per_atom": 0.27, "mean_states_per_eV_per_atom_in_ranges_from_the_fermi_level": {"−1.5 to 0 eV": 0.3, "−0.3 to 0 eV": 0.25, "0 to 0.3 eV": 0.31, "0 to 1.5 eV": 0.69}, "shares_at_the_fermi_level_percent": {"Sb 5p": 35, "La 5d": 35, "La 4f": 8, "Sb 5s": 7, "Ga 4p": 6, "Ga 4s": 5, "the rest": 5}, "states_at_the_fermi_level_per_eV_per_atom_of_its_element": {"La 5d": 0.33, "La 4f": 0.072, "Ga 4s": 0.087, "Ga 4p": 0.12, "Sb 5s": 0.031, "Sb 5p": 0.17}}, "structure": {"cell": {"a": 4.408, "c": 10.461}, "sites": [["La", "2g", 0, 0.5, 0.2595], ["Ga", "1a", 0, 0, 0], ["Sb", "1c", 0.5, 0.5, 0.5], ["Sb", "1d", 0, 0, 0.5], ["Sb", "2g", 0, 0.5, 0.8486]], "relaxed_in": "r²SCAN+rVV10", "starting_structure": "a calculated one from the Alexandria database"}, "ground_state": {"method": "r²SCAN+rVV10", "program": "our DFT code", "energy_above_hull_meV_per_atom": 33, "magnetic_order": "none"}, "notes_on_the_results": {"notes": ["Part of Ga 4p lies far down, among the s bands, which pull its lower mark down to −9.9 eV, and can pull its centre too, which comes out at −4.62 eV, so neither is given as a value.", "Part of La 5d lies far down, among the s bands, which pull its lower mark down to −8.7 eV, so that isn't given as a value.", "Within 1.5 eV of the Fermi level the density of states, per eV and atom and averaged over about 0.1 eV, is highest (1.35) at the upper end of that range. Within 1.5 eV of the Fermi level it is lowest (0.062) at −0.70 eV."]}, "run_times": {"this_property": ["Our DFT code, r²SCAN+rVV10 single point with density of states (7 atoms, 256 k-points, 1,575-point k-mesh for the density of states): 28 s on 16 vCPUs (AMD EPYC)."]}}